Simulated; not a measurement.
{"formula": "CaMg2Ga6", "space_group": "P6/mmm", "property": "plasma frequency and Fermi velocity", "method": {"name": "r²SCAN", "program": "The DFT code and BoltzTraP2 26.3.1", "known_error": "In our tests on 28 metals, its plasma frequencies missed the measured ones by 13% in the median and were mostly too high, most of all in the magnets Fe and FeSn, at 1.7 and 2.6 times the measured."}, "notes": ["BoltzTraP2 interpolated the bands from 684 irreducible k-points. The sums over the Fermi surface are at 300 K, without spin–orbit coupling. The plasma frequency is Drude's, unscreened. All electrons are taken to have one mean free path λ, which isn't calculated. Correlations that make electrons heavier are left out."], "caution": "The crystal's structure or ground state is in some doubt; see the notes after the results.", "structure": {"cell": {"a": 7.498, "c": 3.638}, "sites": [["Ca", "1a", 0, 0, 0], ["Mg", "2c", "1/3", "2/3", 0], ["Ga", "6k", 0.3373, 0, 0.5]], "relaxed_in": "r²SCAN", "starting_structure": "a calculated one from the Alexandria database"}, "values": {"plasma_frequency_eV": 6.74, "rms_fermi_velocity_1e5_m_per_s": 10.0, "resistivity_times_mean_free_path_1e-16_ohm_m2": 11.5, "lowest_plasma_frequency_eV": 5.59, "highest_plasma_frequency_eV": 8.59, "resistivity_times_mean_free_path_along_best_axis_1e-16_ohm_m2": 7.59, "resistivity_times_mean_free_path_along_worst_axis_1e-16_ohm_m2": 15.4}, "ground_state": {"method": "r²SCAN", "program": "dft", "energy_above_hull_meV_per_atom": 86, "magnetic_order": "none"}, "notes_on_the_results": {"notes": ["The plasma frequency is 5.59 eV in the ab plane and 8.59 along c, with a root mean square of 6.74. On their own k-mesh, these sums have 0.34 states per eV and atom at the Fermi level.", "The resistivity times λ is 15.4 × 10⁻¹⁶ Ω m² in the ab plane and 7.59 along c, with a harmonic mean of 11.5.", "The remaining notes are on the crystal's structure and ground state.", "Started from a learned potential's guess instead, DFT relaxes the crystal into another form, with space group P6/mmm and 20.50 Å³ per atom, which is 5 meV per atom lower."]}, "run_times": {"this_property": ["r²SCAN single point with band energies, 2 runs (9 atoms, 297 k-points): 24 s (bands at 56 k-points) and 36 s (bands at 120 k-points) on 4 vCPUs (Intel Xeon).", "r²SCAN single point with band energies, 5 runs (9 atoms, 297 k-points): from 6 s (bands at 260 k-points) to 11 s (bands at 684 k-points) on 16 vCPUs (AMD EPYC), summing to 43 s.", "BoltzTraP2, band interpolation and Boltzmann transport, 4 runs (9 atoms, 7 bands): from 14 s (120 irreducible k-points) to 18 s (684 irreducible k-points) on 4 vCPUs (Intel Xeon), summing to 61 s.", "Together these used 20 vCPU-minutes."]}}